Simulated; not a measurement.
{"formula": "CoTa2O6", "space_group": "P4_2/mnm", "property": "quasiparticle band gap", "method": {"name": "G₀W₀ from r²SCAN, without phonons or spin–orbit coupling, but for the values that name the coupling", "program": "VASP 6.6.1", "known_error": "In our tests on 16 magnetic insulators of 3d metals, G₀W₀ from r²SCAN missed the measured gap, mostly an optical one, by 0.35 eV on average and by 1.1 at worst, and was usually too narrow."}, "notes": ["The d orbitals of Co are filled as in the ground state, but neither r²SCAN nor G₀W₀ has a U.", "Whether the gap is direct is judged in the zone of the magnetic cell, which is twice as large as the crystal's primitive cell and folds its bands.", "Excitations within a partly filled d shell can absorb light far below this gap.", "VASP gives the quasiparticle levels, in the ground state's magnetic order, and our own scripts extrapolate them in k-points and basis and interpolate them between k-points.", "The remaining notes are on the crystal's structure and ground state.", "r²SCAN+U can choose the wrong magnetic order, or give one to a crystal that really has none."], "caution": "Some of these results are doubtful; see the notes after them.", "values": {"band_gap_eV": 3.09, "gap_type": "indirect, but nearly direct", "least_direct_gap_eV": 3.1, "numerical_error_eV": 0.24, "band_gap_with_spin_orbit_eV": 3.06, "band_gap_in_r²SCAN_eV": 1.75, "quasiparticle_weight_at_valence_top": 0.67, "quasiparticle_weight_at_conduction_bottom": 0.79}, "measured": ["Measured: band gap 3.22 eV (trirutile, powder, UV-Vis diffuse reflectance)."], "structure": {"cell": {"a": 4.749, "c": 9.162}, "sites": [["Co", "2a", 0, 0, 0], ["Ta", "4e", 0, 0, 0.331], ["O", "4f", 0.3114, 0.3114, 0], ["O", "8j", 0.2954, 0.2954, 0.3231]], "relaxed_in": "r²SCAN+U (U = 2.3 eV on Co)", "starting_structure": "a measured one from the Crystallography Open Database"}, "ground_state": {"method": "r²SCAN+U", "program": "our DFT code", "energy_above_hull_meV_per_atom": 0, "band_gap_eV": 3.14, "band_gap_with_spin_orbit_eV": 3.13, "magnetic_order": "antiferromagnetic"}, "notes_on_the_results": {"notes": ["Other k-points, in another valley or along a flat band, lie so near an edge in energy that whether the gap is direct is too close to tell.", "By their charge within the atoms' spheres, the states at the top are 80% Co d and 10% O p, and those at the bottom 74% Ta d. In these runs r²SCAN's own gap is 1.75 eV, and these two states lie 2.26 eV apart in it. The electrons' permittivity ε∞, in the RPA on r²SCAN's orbitals, is 5.2 on the finest mesh. The quasiparticles' weights Z are 0.67 at the top and 0.79 at the bottom.", "Convergence: meshes of 8 and 12 k-points, with the screening and the empty bands cut off at 100 eV, put the two edge states 3.02 eV apart. Extrapolating the mesh changes that by +0.01 eV, and extrapolating the basis by +0.06 eV. These steps are numerical, and only their sum is G₀W₀'s gap. The basis's effect was found on a coarse mesh, in the chemical cell with parallel spins, with cutoffs of up to 380 eV, and carried to these states by a fit on their orbitals. The gap's numerical error is about ±0.24 eV, mostly from the basis.", "With spin–orbit coupling and the spins along c, the gap is 3.06 eV. The shifts are those of like states in self-consistent r²SCAN+U, at the edges' k-points and others near them in energy. That run has a U of 4 eV, starts from the collinear filling of the d orbitals, and tries no other."]}, "run_times": {"this_property": ["Our DFT code, r²SCAN+U single point with band energies (36 atoms, 96 k-points, bands at 3 k-points, spin-polarised): 67 s on 16 vCPUs (Intel Xeon)."]}}